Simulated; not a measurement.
{"what": "The passage of one W atom through monolayer h-BN with a 21.8° tilt boundary of pentagons and heptagons, with N–N bonds.", "series": ["Metals through monolayer h-BN with a 21.8° tilt boundary of pentagons and heptagons, with N–N bonds (the metal changes)", "W through openings in monolayer h-BN (the opening changes)"], "method": "Plane-wave PAW DFT in our DFT code, with a smooth cutoff about 510 eV, Gaussian smearing of 0.01 eV, a dipole correction and a search for lower electronic states at each minimum and top. Structures, and every value that names no other method, are from r²SCAN+rVV10 on Γ alone, at its own lattice constant. The values of HSE06+rVV10, rev-vdW-DF2, RPBE are single points at those structures, and not their own minima or saddles. HSE06's rVV10 has our DFT code's own fitted damping. RPBE has no dispersion. The periodic cell is neutral, with one guest, and the sheet free-standing, with no substrate, metal film or field. Energies are static, with no zero-point or thermal terms, and with collinear spin and no spin–orbit coupling.", "search": "The learned potential PET-MAD-S 1.6 proposed the structures: it dropped the atom on up to ten spots of each face (or of one, where they're alike) and put it at 16 random places in the sheet, all within 2.3 Å of the defect's middle, and relaxed 9 ways through, of which 2 had their minima relaxed in DFT. The minima and tops given here were then relaxed in r²SCAN+rVV10, with every atom free and the cell fixed, the tops by a climbing elastic band. The atom was also dropped into the widest channel in r²SCAN+rVV10 itself. The path is the lowest over all those hops, which may be joined through copies by symmetry. Hops that looked far lower than the highest weren't climbed. No path was tried on which the atom stays behind in place of one of the sheet's, so a lower route may exist.", "lab_check": "The barriers are unchecked, as we found no measured one for a metal's passage through a known opening. Against related measurements, mostly on supported sheets or bulk crystals, r²SCAN+rVV10 missed two of our marks. Taking a top under the free atom's energy plus 0.3 eV as passable, it gave 4 of 5 reported outcomes (3 of them inferred with DFT's help), but not the only one that was blocked, Au at bilayer silica. For K on graphene it gave a binding 46% (0.46 eV) stronger, and a height just over 7% lower, than those on graphite, against marks of 25% and 7%. It met our marks on 6 bond lengths in graphene's holes (1.2% off on average; 4 are EXAFS fits of N-doped carbon powders) and on adatoms' sites and magnetism (5 of 6 right, but not Co's site).", "known_errors": "The search can miss a lower path or minimum. A second one, with other random starts and twice the effort, moved 5 of 58 random cases' barriers by over 0.1 eV: one down by 0.4 eV (53%), and four up by 8 to 14%. Another learned potential led DFT to a barrier over 0.1 eV lower in 2 of 27 (by 4 to 5%), and to such a deeper minimum in 1 of 28 (by 7% of its binding). Cells about twice as large moved 10 barriers by 0.05 eV on average (1.5% of their mean, but 45% of the smallest), and their binding energies by up to 7%, though the cases that depend most on the k-mesh weren't among them. In 4 cases VASP, on the same structures, differed by up to 0.02 eV in the barrier (at most 8%) and up to 0.13 eV in the binding energy (29% of that one).", "definitions": "A minimum counts if the guest has pulled none of the sheet's atoms from its place and lies within 3.1 Å of the defect's axis, or else only where no other was found. A landing is the lowest such one that an atom dropped from that side relaxed into, which can lie within the sheet, or at which the proposed paths stopped at over 0.5 Å from the middle on that side, if the way from there has the same top. A barrier is the path's top over that landing, so it leaves out the energy to get away again afterwards. The binding energy is the free atom's and the empty sheet's, less that of the deepest minimum that counts, which needn't lie on the path. A height is over the sheet's middle plane, as that lies about the atom. The solid metal is bcc W.", "empty_sheet": {"cell": "B48N48", "unstrained_lattice_constant_A": 2.499, "faces_are_alike": false, "widest_straight_channel_radius_to_the_nuclei_A": 1.58, "buckling_A": 2.12, "cell_moment_muB": {"r²SCAN+rVV10": 0.0, "HSE06+rVV10": 0.0, "rev-vdW-DF2": 0.0, "RPBE": 0.0}, "highest_filled_and_lowest_empty_level_from_the_upper_vacuum_eV": {"r²SCAN+rVV10": [-5.38, -2.06], "HSE06+rVV10": [-5.95, -1.81]}, "about": "The cell holds two opposed boundaries, 9.7 Å apart, and its sides were relaxed before the guest came. The second has the other element's like bonds, and the levels can be its."}, "free_atom_moment_muB": {"r²SCAN+rVV10": 6.0, "HSE06+rVV10": 6.0, "rev-vdW-DF2": 6.0, "RPBE": 6.0}, "outcome": "A trap lies on the path, out of which the atom has to climb about 3.2 eV in r²SCAN+rVV10, more than the barrier from above. On the way from below the atom meets a trap, out of which it has to climb about 3.4 eV in r²SCAN+rVV10, more than the barrier from that side. The highest hop stays outside the sheet, on one face, so the crossing itself is easier than the barrier. In r²SCAN+rVV10 the cell's moment is 6 μB at the upper landing and 4 at the top, so the barrier assumes that the spin changes freely on the way. In its deepest minimum the guest has opened a bond of the sheet, and pushed one N 1.6 Å from its site. That minimum still counts, as each atom keeps at least half of its bonds.", "energies": {"barrier_from_above_eV": {"r²SCAN+rVV10": 0.76, "HSE06+rVV10": 1.0, "rev-vdW-DF2": 0.39, "RPBE": 0.59}, "binding_energy_eV": {"r²SCAN+rVV10": 3.06, "HSE06+rVV10": 2.63, "rev-vdW-DF2": 3.51, "RPBE": 3.02}, "top_over_the_free_atom_eV": {"r²SCAN+rVV10": 0.37, "HSE06+rVV10": 0.63, "rev-vdW-DF2": -0.03, "RPBE": 0.68}, "top_over_the_deepest_minimum_eV": {"r²SCAN+rVV10": 3.43, "HSE06+rVV10": 3.27, "rev-vdW-DF2": 3.48, "RPBE": 3.7}, "deepest_minimum_over_the_solid_metal_eV": {"r²SCAN+rVV10": 5.3}, "top_over_the_solid_metal_eV": {"r²SCAN+rVV10": 8.73}, "deepest_minimum_over_an_adatom_on_the_perfect_sheet_eV": {"r²SCAN+rVV10": -2.72, "HSE06+rVV10": -2.31, "rev-vdW-DF2": -3.16, "RPBE": -3.14}, "top_over_an_adatom_on_the_perfect_sheet_eV": {"r²SCAN+rVV10": 0.71, "HSE06+rVV10": 0.96, "rev-vdW-DF2": 0.32, "RPBE": 0.56}}, "landing_from_above": {"height_A": 2.65, "nearest_neighbours_A": {"N": [2.66], "B": [2.83]}, "guest_hirshfeld_moment_muB": 5.5, "guest_bader_charge_e": 0.1, "largest_move_of_a_sheet_atom_A": 0.02, "cell_moment_muB": {"r²SCAN+rVV10": 6.0, "HSE06+rVV10": 6.0, "rev-vdW-DF2": 6.0, "RPBE": 6.0}, "highest_filled_and_lowest_empty_level_from_the_upper_vacuum_eV": {"r²SCAN+rVV10": [-3.87, -2.21], "HSE06+rVV10": [-4.34, -2.31]}}, "landing_from_below": {"height_A": -2.67, "nearest_neighbours_A": {"B": [2.59]}, "guest_hirshfeld_moment_muB": 5.48, "guest_bader_charge_e": 0.14, "largest_move_of_a_sheet_atom_A": 0.09, "cell_moment_muB": {"r²SCAN+rVV10": 6.0, "HSE06+rVV10": 6.0, "rev-vdW-DF2": 6.0, "RPBE": 6.0}, "highest_filled_and_lowest_empty_level_from_the_upper_vacuum_eV": {"r²SCAN+rVV10": [-4.11, -2.07], "HSE06+rVV10": [-4.63, -2.17]}}, "deepest_minimum": {"height_A": -1.08, "nearest_neighbours_A": {"N": [1.96, 1.99, 2.09], "B": [2.1, 2.41, 2.63]}, "guest_hirshfeld_moment_muB": 1.7, "guest_bader_charge_e": 1.52, "sheet_bonds_opened": ["N–N from 1.43 to 2.62 Å", "B–N from 1.48 to 2.69 Å"], "largest_move_of_a_sheet_atom_A": 1.58, "cell_moment_muB": {"r²SCAN+rVV10": 2.0, "HSE06+rVV10": 2.0, "rev-vdW-DF2": 2.0, "RPBE": 2.0}, "highest_filled_and_lowest_empty_level_from_the_upper_vacuum_eV": {"r²SCAN+rVV10": [-4.41, -3.01], "HSE06+rVV10": [-5.04, -2.78]}}, "top_of_the_path": {"height_A": 2.22, "nearest_neighbours_A": {"N": [1.98], "B": [2.45]}, "guest_hirshfeld_moment_muB": 3.94, "guest_bader_charge_e": 0.47, "largest_move_of_a_sheet_atom_A": 0.62, "cell_moment_muB": {"r²SCAN+rVV10": 4.0, "HSE06+rVV10": 4.0, "rev-vdW-DF2": 4.0, "RPBE": 4.0}, "highest_filled_and_lowest_empty_level_from_the_upper_vacuum_eV": {"r²SCAN+rVV10": [-3.9, -2.63], "HSE06+rVV10": [-4.12, -2.59]}, "energy_of_bending_the_sheet_alone_eV": 1.55}, "path": {"about": "From above to below, in r²SCAN+rVV10. Energies count from the landing from above, and the images' include the smearing's entropy.", "steps": [{"minimum_eV": 0.0, "height_A": 2.65, "nearest_neighbours_A": {"N": [2.66], "B": [2.83]}}, {"hop": "climbed", "top_eV": 0.02, "images_height_A": [2.65, 2.67, 2.68, 2.75, 2.73], "images_eV": [0.0, 0.01, 0.01, 0.02, 0.02], "images_cell_moment_muB": [6.0, 6.0, 6.0, 6.0, 6.0]}, {"minimum_eV": 0.02, "height_A": 2.73, "nearest_neighbours_A": {"B": [2.76], "N": [2.79]}}, {"hop": "climbed", "top_eV": 0.76, "images_height_A": [2.73, 2.47, 2.23, 2.5, 2.22, 1.67, 1.36, 1.49, 1.41], "images_eV": [0.02, 0.18, 0.43, 0.19, 0.76, -0.45, -0.85, -0.32, -0.27], "images_cell_moment_muB": [6.0, 6.0, 4.0, 6.0, 4.0, 4.0, 2.0, 2.0, 2.0], "its_dips_relaxed": [{"minimum_eV": 0.02, "height_A": 2.72, "nearest_neighbours_A": {"B": [2.76], "N": [2.78]}}, {"minimum_eV": -1.77, "height_A": 0.91, "nearest_neighbours_A": {"N": [1.97, 1.99, 2.02], "B": [2.16, 2.24]}}]}, {"minimum_eV": -0.27, "height_A": 1.41, "nearest_neighbours_A": {"N": [1.91, 2.17, 2.31, 2.33], "B": [2.12, 2.14, 2.51, 2.56]}}, {"hop": "climbed", "top_eV": -0.18, "images_height_A": [1.41, 1.5, 1.29, 0.86, 0.4, 0.13, 0.15], "images_eV": [-0.27, -0.18, -0.99, -1.75, -1.8, -1.97, -1.96], "images_cell_moment_muB": [2.0, 2.0, 2.0, 2.0, 0.0, 0.0, 0.0]}, {"minimum_eV": -1.96, "height_A": 0.15, "nearest_neighbours_A": {"N": [1.94, 1.96, 2.02, 2.32], "B": [2.0, 2.31, 2.39]}}, {"hop": "climbed", "top_eV": -1.77, "images_height_A": [0.15, 0.07, -0.53, -1.02, -1.16, -1.1, -1.08], "images_eV": [-1.96, -1.96, -1.77, -2.34, -2.63, -2.66, -2.66], "images_cell_moment_muB": [0.0, 0.0, 0.0, 2.0, 2.0, 2.0, 2.0]}, {"minimum_eV": -2.66, "height_A": -1.08, "nearest_neighbours_A": {"N": [1.96, 1.99, 2.09], "B": [2.1, 2.41, 2.63]}}, {"hop": "climbed", "top_eV": 0.49, "images_height_A": [-1.08, -1.36, -1.54, -1.86, -2.09, -2.35, -2.51, -2.82, -2.79], "images_eV": [-2.66, -2.57, -1.73, -1.84, -1.67, 0.49, 0.17, 0.06, 0.05], "images_cell_moment_muB": [2.0, 2.0, 2.0, 2.0, 4.0, 4.0, 6.0, 6.0, 6.0], "its_dips_relaxed": [{"minimum_eV": -2.21, "height_A": -2.08, "nearest_neighbours_A": {"N": [1.95, 1.95]}}]}, {"minimum_eV": 0.05, "height_A": -2.79, "nearest_neighbours_A": {"N": [2.7], "B": [3.02, 3.07]}}, {"hop": "climbed", "top_eV": 0.06, "images_height_A": [-2.79, -2.78, -2.78, -2.74, -2.72, -2.65, -2.63, -2.67], "images_eV": [0.05, 0.06, 0.06, 0.05, 0.04, 0.03, 0.0, 0.0], "images_cell_moment_muB": [6.0, 6.0, 6.0, 6.0, 6.0, 6.0, 6.0, 6.0]}, {"minimum_eV": 0.0, "height_A": -2.67, "nearest_neighbours_A": {"B": [2.59]}}], "crosses_this_far_from_the_axis_A": 0.2, "higher_paths_tops_eV": [0.9]}, "structures": {"about": "Cartesian positions in Å, from r²SCAN+rVV10, of the guest and of 24 of the sheet's atoms about its way.", "cell": [[13.253, 0.0, 0.0], [0.0, 19.338, 0.0], [0.0, 0.0, 14.0]], "empty": ["N -3.33 2.40 -0.68", "B -2.83 1.11 -0.91", "N -1.46 0.71 -0.86", "N 0.97 1.36 -0.62", "B -0.44 1.68 -0.63", "B -0.01 4.13 -0.19", "N -0.94 3.06 -0.43", "B -2.35 3.40 -0.40", "N 1.41 3.86 -0.24", "B 1.88 2.52 -0.53", "B 3.79 -1.11 -0.91", "B -2.35 -3.40 -0.40", "N -0.94 -3.06 -0.43", "N 2.93 0.00 -1.04", "B -0.01 -4.13 -0.19", "N -1.46 -0.71 -0.86", "B -0.44 -1.68 -0.63", "N 0.97 -1.36 -0.62", "B 1.54 0.00 -0.78", "N 1.41 -3.86 -0.24", "B 1.88 -2.52 -0.53", "N -3.33 -2.40 -0.68", "B -2.83 -1.11 -0.91", "N -3.70 0.00 -1.04"], "landing_from_above": ["W 1.11 -0.70 1.94", "N -3.33 2.40 -0.68", "B -2.84 1.11 -0.92", "N -1.46 0.72 -0.88", "N 0.97 1.37 -0.64", "B -0.45 1.69 -0.64", "B -0.01 4.13 -0.19", "N -0.94 3.06 -0.44", "B -2.35 3.41 -0.40", "N 1.41 3.86 -0.25", "B 1.88 2.53 -0.54", "B 3.80 -1.11 -0.93", "B -2.35 -3.41 -0.40", "N -0.94 -3.06 -0.44", "N 2.93 0.00 -1.06", "B -0.01 -4.14 -0.19", "N -1.46 -0.71 -0.88", "B -0.45 -1.69 -0.64", "N 0.97 -1.37 -0.64", "B 1.54 0.01 -0.77", "N 1.41 -3.86 -0.26", "B 1.88 -2.53 -0.54", "N -3.33 -2.39 -0.68", "B -2.84 -1.11 -0.92", "N -3.70 0.00 -1.04"], "landing_from_below": ["W 1.24 -0.02 -3.44", "N -3.33 2.40 -0.67", "B -2.83 1.11 -0.91", "N -1.46 0.71 -0.86", "N 0.97 1.37 -0.63", "B -0.45 1.69 -0.63", "B -0.01 4.13 -0.18", "N -0.94 3.06 -0.43", "B -2.35 3.41 -0.40", "N 1.41 3.86 -0.24", "B 1.88 2.53 -0.53", "B 3.80 -1.11 -0.94", "B -2.35 -3.41 -0.40", "N -0.94 -3.06 -0.43", "N 2.93 0.00 -1.09", "B -0.01 -4.13 -0.18", "N -1.46 -0.71 -0.86", "B -0.45 -1.69 -0.63", "N 0.97 -1.37 -0.63", "B 1.52 0.00 -0.87", "N 1.41 -3.86 -0.24", "B 1.88 -2.53 -0.54", "N -3.33 -2.40 -0.68", "B -2.83 -1.11 -0.91", "N -3.70 0.00 -1.04"], "deepest_minimum": ["W -0.09 0.15 -2.44", "N -3.37 2.48 -0.92", "B -2.84 1.29 -1.54", "N -1.59 1.43 -2.24", "N 0.74 2.03 -2.03", "B -0.64 2.41 -1.80", "B -0.05 4.38 -0.53", "N -1.06 3.47 -0.97", "B -2.45 3.57 -0.64", "N 1.36 4.07 -0.72", "B 1.77 2.79 -1.32", "B 3.80 -1.16 -0.77", "B -2.33 -3.48 -0.40", "N -0.90 -3.31 -0.57", "N 2.88 -0.08 -0.98", "B 0.05 -4.33 -0.20", "N -1.31 -1.06 -1.52", "B -0.40 -2.07 -1.07", "N 1.04 -1.78 -1.11", "B 1.52 -0.41 -1.22", "N 1.47 -4.07 -0.29", "B 1.97 -2.80 -0.70", "N -3.25 -2.38 -0.68", "B -2.73 -1.13 -1.20", "N -3.58 0.04 -1.30"], "top_of_the_path": ["W -0.79 -0.15 1.56", "N -3.34 2.43 -1.00", "B -2.82 1.12 -1.11", "N -1.45 0.81 -1.25", "N 0.94 1.37 -0.73", "B -0.46 1.76 -0.90", "B -0.01 4.18 -0.41", "N -0.94 3.14 -0.74", "B -2.36 3.46 -0.73", "N 1.40 3.88 -0.39", "B 1.86 2.53 -0.62", "B 3.79 -1.12 -0.88", "B -2.34 -3.39 -0.10", "N -0.94 -3.10 -0.25", "N 2.92 -0.02 -1.02", "B 0.00 -4.17 -0.11", "N -1.41 -0.65 -0.25", "B -0.42 -1.73 -0.28", "N 0.97 -1.38 -0.57", "B 1.51 -0.01 -0.79", "N 1.41 -3.88 -0.20", "B 1.88 -2.55 -0.49", "N -3.31 -2.32 -0.17", "B -2.82 -1.03 -0.40", "N -3.66 0.01 -0.82"]}, "run_times": ["relaxation with r²SCAN+rVV10 in our DFT code (2 atoms): 4 s on 8 vCPUs (AMD EPYC).", "starting structures, relaxed by the learned potential PET-MAD-S 1.6 (96 atoms): 104 s on 4 vCPUs (AMD EPYC).", "relaxation with r²SCAN+rVV10 in our DFT code (96 atoms): 42 s on 16 vCPUs (AMD EPYC).", "r²SCAN+rVV10 relaxations in our DFT code, with searches for lower electronic states, 26 runs (96 to 97 atoms): 32 to 1,794 s each on 16 vCPUs (AMD EPYC, Intel Xeon).", "a search for resting places and paths, by the learned potential PET-MAD-S 1.6 (97 atoms): 2,364 s on 8 vCPUs (Intel Xeon).", "r²SCAN+rVV10 climbing elastic band in our DFT code, with a search for lower electronic states at its top, 10 runs (97 atoms): 475 to 5,287 s each on 16 vCPUs (AMD EPYC, Intel Xeon).", "single points in our DFT code, with searches for lower electronic states, by r²SCAN+rVV10, rev-vdW-DF2, RPBE, 6 runs (1 to 97 atoms): 49 to 364 s each on 16 vCPUs (AMD EPYC, Intel Xeon).", "HSE06+rVV10 single point in our DFT code, started from r²SCAN+rVV10's, with searches for lower electronic states, 6 runs (1 to 97 atoms): 18 to 34 s each on one H200.", "single points in our DFT code, with searches for lower electronic states, by r²SCAN+rVV10 (96 atoms): 40 s on 16 vCPUs (AMD EPYC).", "r²SCAN+rVV10 relaxation of the solid metal in our DFT code (1 atoms): 9 s on 8 vCPUs (AMD EPYC)."]}